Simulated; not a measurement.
{"property": "binding of a point defect to a dislocation", "host": "SiC", "host_structure": "4H", "dislocation": "basal 30° Shockley partial", "burgers_vector": "1/3⟨1-100⟩, 1.78 Å long", "line": "⟨11-20⟩", "glide_plane": "(0001)", "core": "Si core", "form": "glide set, with its core atoms paired along the line", "defect": "Cl in place of C", "series": ["Substitutes for C, and its vacancy, at the basal 30° Shockley partial (Si core) in 4H-SiC, by defect", "Cl in place of C at the dislocations of 4H-SiC, by dislocation"], "definition": "The defect's energy in the perfect crystal less that at its best place found at the core, each over the same cell without it, so that a positive value means attraction. The defect is defined by the atoms added and removed, and may take any shape. The main value has the Fermi level at the middle of each method's own gap, and on each side the charge that HSE06 makes stable there, among those found. The cores' own bands keep their filling.", "cell": "A periodic cell of 896 atoms, 12.3 Å long along the line, has two straight dislocations of opposite sign, joined by a ribbon of single Shockley stacking fault. Each lies 17 Å from the nearest other, and the cell was strained to cancel its mean stress, except along the line. The two cores are chemically unlike. One dislocation takes the defect.", "method": "Plane-wave PAW DFT in our DFT code, at 0 K, with no vibrations or spin–orbit coupling. Every run has a cutoff of 330 eV (the middle of its fade, and below the program's default for many elements) and Gaussian smearing of 0.01 eV. r²SCAN relaxed the structures, at its own lattice. The values in HSE06 and a dielectric-dependent r²SCAN hybrid (15.1% exact exchange, which is 1/ε∞ in r²SCAN) are single points on those. Each supercell's energy follows our DFT code's search for lower electronic states, magnetic ones included. The reference is a perfect supercell of 896 atoms with the same length along the line. Forces are under 0.02 eV/Å, at the k-point (¼, ¼, ¼). Charged cells have Kumagai and Oba's correction, with r²SCAN's static permittivity (a mean of 10.0), and the two cells are aligned by the potential at the atoms farthest from the cores. A charge counts only where our own test finds its carriers bound to the defect, and not spread through the cell or along a core. A carrier that only a hybrid's own relaxation would trap is missed.", "search": "At the core the learned potential PET-MAD made 68 relaxations, from unlike sites and from random leaps. At each charge of the main search another learned potential relaxed 46 starts. DFT relaxed 19 structures: the lowest of those and some sites picked for their strain or bonding, and at other charges its own lowest and some with a bond opened. The perfect crystal was searched likewise, with 11 in DFT.", "known_errors": "This kind of calculation missed its small check against measurements. In Si, r²SCAN binds neutral O 44% and neutral B 90% more strongly than measured, and neutral Au 53% more weakly, though measurements average over sites. A weaker check of sites, mostly against images of nitride alloys, passed with 9 of 10: in eight cases in GaN, AlN and diamond (four from one experiment) r²SCAN puts the solute on the observed side of the core, as its size alone would, and in GaN it picks the dislocation that gathers more Al, but not the one that gathers more Mg. Binding energies in other hosts, and the charge levels, are unchecked. In 15 repeats, a cell with 1.8 times the atoms changed r²SCAN's binding by 0.025 eV (3%) on average, and by up to 0.08 eV (20%) for a charged dopant in GaAs. In 5, a longer line changed it by 0.016 eV (1%) on average. In 29 random cases, two searches from different seeds, one twice as wide and neither with exchanges of atoms, gave main values within 0.05 eV in 25. For a vacancy and an interstitial in SiC they differed by 0.6 and 0.7 eV (19 and 66%). In 6 cases the energy at some charge differed by over 0.1 eV, so the other charges and the levels are less sure. On 67 bindings in 14 semiconductors, r²SCAN in VASP differed by 0.024 eV (2%) on average, and at most by 0.18 eV (43%), for Cu in InP. That leaves out five in which VASP ended in another spin state, and those in which it gave no value. In 58 tests of r²SCAN, PBEsol and RPBE on small cells, these settings gave forces within 0.5% of those at 600 eV with the default cores.", "charge": {"at_the_core": 3, "in_the_perfect_crystal": 3}, "binding_energy_eV": {"r²SCAN": 1.01, "HSE06": 0.96, "dielectric-dependent r²SCAN hybrid": 1.01}, "agreement": "All find attraction. They span 0.05 eV, or 5% of their mean size.", "by_charge": {"+3": {"r²SCAN at the core": "4 Si at 2.22–2.49 Å, 0.0 μB", "r²SCAN in the perfect crystal": "4 Si at 2.28–2.41 Å, 0.0 μB", "binding_eV": {"r²SCAN": 1.01, "HSE06": 0.96}}, "+2": {"r²SCAN at the core": "4 Si at 2.21–2.74 Å, 1.0 μB", "r²SCAN in the perfect crystal": "4 Si at 2.26–2.51 Å, 1.0 μB", "binding_eV": {"r²SCAN": 1.05, "HSE06": 1.03}}, "+1": {"r²SCAN at the core": "3 Si + 1 C at 2.15–2.68 Å, 0.0 μB", "r²SCAN in the perfect crystal": "4 Si at 2.25–2.62 Å, 0.0 μB", "binding_eV": {"r²SCAN": 1.45, "HSE06": 1.5}}, "0": {"r²SCAN at the core": "3 Si at 2.13–2.59 Å, 1.0 μB", "r²SCAN in the perfect crystal": "4 Si at 2.20–2.61 Å, 1.0 μB", "binding_eV": {"r²SCAN": 1.42, "HSE06": 1.47}}, "−1": {"r²SCAN at the core": "2 Si at 2.12–2.23 Å, 0.0 μB", "r²SCAN in the perfect crystal": "4 Si at 2.18–2.65 Å, 0.0 μB", "binding_eV": {"r²SCAN": 1.42, "HSE06": 1.47}}, "−3": {"r²SCAN at the core": "leaves electrons in a band", "r²SCAN in the perfect crystal": "not calculated"}}, "charge_levels": {"about": "Transitions between the charges that count, in eV above the perfect crystal's valence edge, so with no shallow, hydrogen-like ones. HSE06 has only the charges that r²SCAN makes stable in or near its gap, at the core or in the crystal. The core's are given only within the window in which the clean core stays neutral, as judged by the clean array's bands and by opening a bond to trap two carriers.", "r²SCAN": {"crystal's_gap": 2.61, "in_the_perfect_crystal": {"+3/+2": 1.36, "+2/+1": 1.81, "+1/0": 2.05, "0/−1": 2.45}, "window": [0.44, 2.44], "at_the_core": {"+3/+2": 1.32, "+2/+1": 1.41, "+1/0": 2.08}, "binding_eV_with_the_Fermi_level_at_the_window's_ends": [1.01, 1.42]}, "HSE06": {"crystal's_gap": 3.14, "in_the_perfect_crystal": {"+3/+2": 1.85, "+2/+1": 2.23, "+1/0": 2.52, "0/−1": 2.86}, "window": [0.72, 2.96], "at_the_core": {"+3/+1": 1.76, "+1/0": 2.56, "0/−1": 2.86}, "binding_eV_with_the_Fermi_level_at_the_window's_ends": [0.96, 1.47]}}, "by_place": {"about": "r²SCAN's binding at each unlike place that it relaxed, with the charge +1 there and in the perfect crystal. The crystal has hexagonal and cubic sites, and the reference is the lower, so a place of the other sort includes their difference.", "columns": ["x from the core's middle (Å)", "y", "the clean site's volume (% over the crystal's)", "nearest atoms", "binding (eV)"], "rows": [[-0.3, -2.8, 7.5, "3 Si + 1 C at 2.15–2.68 Å", 1.45], [-0.3, -2.8, 7.4, "3 Si + 1 C at 2.15–2.68 Å", 1.44], [-0.3, -2.8, 7.5, "3 Si at 2.19–2.40 Å", 0.94], [1.5, -0.4, 6.8, "3 Si at 2.22–2.28 Å", 0.59], [-3.1, -2.9, 3.8, "4 Si at 2.24–2.75 Å", 0.55], [-6.6, -10.5, -0.5, "4 Si at 2.28–2.60 Å", 0.0, "between the dislocations"], [0.9, 4.7, -3.8, "4 Si at 2.23–2.56 Å", -0.15]]}, "structures_in_r²SCAN": {"about": "Of the main states. Atoms are given in Å from the guest, with z along the line, and at the core y normal to (0001). The crystal's nearest neighbours are 1.89 Å apart. A Löwdin charge depends on its basis, and suits only a comparison of the two places.", "clean_core": {"period_ang": 6.16, "in_6.16_ang_of_line": {"rings_of_3_4_5_or_7_atoms": {"5": 3}, "atoms_without_their_four_usual_neighbours": {"Si bonded to 3 C and 1 Si": 2}}, "shortest_and_longest_bonds_ang": {"Si–C": [1.83, 1.99], "Si–Si": [2.36, 2.36]}, "least_and_greatest_bond_angle_deg": [91, 124]}, "at_the_core": {"ang_from_the_core's_middle": 2.8, "side": "away from the extra half-plane (stretched)", "clean_site's_Voronoi_volume_percent_over_the_crystal's": 7.5, "clean_site's_neighbours": {"Si": 4}, "electron's_potential_energy_at_the_clean_site_over_the_far_atoms'_eV": -0.31, "nearest_atoms": "4 Si at 2.22–2.49 Å", "ang_off_its_site": 0.03, "host_atoms_that_moved_over_0.3_bonds": 0, "Lowdin_charge_e": 0.07, "moment_added_to_the_cell_muB": 0.0, "charge_correction_eV": 0.63, "atoms": ["Cl 0.00 0.00 0.00", "Si -1.15 0.71 1.76", "Si -0.04 -2.36 0.13", "Si 2.27 0.67 0.43", "Si -1.29 0.70 -2.01", "C 2.73 -0.09 -1.17", "C -1.17 2.47 1.19", "C -0.03 -0.02 -3.07", "C -0.03 -0.02 3.11", "C -0.96 -2.61 -1.44", "C -2.79 -0.08 1.47", "C 1.77 -2.64 0.27", "C -0.96 -2.63 1.67", "C 2.09 2.46 0.66", "C -2.86 -0.10 -1.64", "Si 1.81 0.59 -2.72", "Si 0.42 3.27 0.55"]}, "in_the_perfect_crystal": {"nearest_atoms": "4 Si at 2.28–2.41 Å", "ang_off_its_site": 0.06, "host_atoms_that_moved_over_0.3_bonds": 1, "Lowdin_charge_e": 0.12, "moment_added_to_the_cell_muB": 0.0, "charge_correction_eV": 0.63, "atoms": ["Cl 0.00 0.00 0.00", "Si -1.07 0.82 1.84", "Si -1.07 0.82 -1.84", "Si 2.14 0.82 0.00", "Si 0.00 -2.41 0.00", "C 0.91 -2.49 1.57", "C 0.91 -2.49 -1.57", "C -1.82 -2.49 0.00", "C 0.00 0.06 3.10", "C 0.00 0.06 -3.10", "C 2.69 0.06 1.56", "C 2.69 0.06 -1.56", "C -2.69 0.06 1.55", "C -2.69 0.06 -1.55", "C -0.90 2.61 1.56", "C 1.80 2.61 0.00", "C -0.90 2.61 -1.56", "Si 0.00 3.21 0.00"]}}, "run_times": ["r²SCAN relaxation of the host alone in the dipole's cell, with a search for lower electronic states, in our DFT code (896 atoms): 552 s on 32 vCPUs (AMD EPYC).", "a search of a defect's sites and shapes, with the learned potential PET-MAD, 2 runs (896 atoms): 174 to 290 s each on 16 vCPUs (AMD EPYC, Intel Xeon).", "r²SCAN relaxation of the defect in the dipole's cell, with a search for lower electronic states, in our DFT code, 19 runs (896 atoms): 33 to 70 s each on one H100.", "relaxations with a learned potential, and not DFT, 12 runs (896 atoms): 7 to 23 s each on one shared H100.", "r²SCAN relaxation of the host after the guest has left, in the dipole's cell, with a search for lower electronic states, in our DFT code, 4 runs (896 atoms): 34 to 39 s each on one H100.", "HSE06 single point of the defect in the dipole's cell, with a search for lower electronic states, in our DFT code, 5 runs (896 atoms): 61 to 64 s each on one H100.", "HSE06 single point of the host alone in the dipole's cell, with a search for lower electronic states, in our DFT code (896 atoms): 57 s on one H200.", "r²SCAN relaxation of carriers that the clean core traps, in the dipole's cell, with a search for lower electronic states, in our DFT code, 2 runs (896 atoms): 548 to 551 s each on 32 vCPUs (AMD EPYC).", "HSE06 single point of carriers that the clean core traps, in the dipole's cell, with a search for lower electronic states, in our DFT code (896 atoms): 56 s on one H200.", "dielectric-dependent r²SCAN hybrid single point of the defect in the dipole's cell, with a search for lower electronic states, in our DFT code (896 atoms): 85 s on one H100.", "dielectric-dependent r²SCAN hybrid single point of the host alone in the dipole's cell, with a search for lower electronic states, in our DFT code (896 atoms): 78 s on one H200.", "r²SCAN relaxation of the host alone in the perfect supercell, with a search for lower electronic states, in our DFT code (896 atoms): 455 s on 32 vCPUs (AMD EPYC).", "r²SCAN relaxation of the defect in the perfect supercell, with a search for lower electronic states, in our DFT code, 11 runs (896 atoms): 32 to 108 s each on one H100.", "HSE06 single point of the defect in the perfect supercell, with a search for lower electronic states, in our DFT code, 5 runs (896 atoms): 61 to 64 s each on one H100.", "HSE06 single point of the host alone in the perfect supercell, with a search for lower electronic states, in our DFT code (896 atoms): 61 s on one H200.", "dielectric-dependent r²SCAN hybrid single point of the defect in the perfect supercell, with a search for lower electronic states, in our DFT code (896 atoms): 84 s on one H100.", "dielectric-dependent r²SCAN hybrid single point of the host alone in the perfect supercell, with a search for lower electronic states, in our DFT code (896 atoms): 88 s on one H100."]}